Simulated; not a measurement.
{"material": "amorphous Si₅₈N₂₆H₁₆ at 2.060 g/cm³", "family": "covalent amorphous films", "design": {"base": "Si", "second": "N", "second_percent": 26, "third": "H", "third_percent": 16, "fourth": null, "fourth_percent": 0, "packing": 82}, "nominal_atomic_percent": {"H": 16.0, "N": 26.0, "Si": 58.0}, "method": "One cell of this glass, which learned potentials quenched from the melt and DFT then relaxed. One cell's values scatter about the glass's. Springs hindered gas molecules from forming while it was hot, and where there is Si they also hinder any O from bonding to C or H. The density is an input. So fast a quench leaves far more dangling bonds than a real film has, and the composition may really crystallise or unmix. VASP then calculated the cells in r²SCAN+rVV10 at one k-point, without spin. A cell counts as relaxed if no force is over 0.15 eV/Å. A learned potential proposes how the ions follow a strain or a field, and directions in which it slides are pinned. That can leave one cell's modulus a fifth too high. The moduli are Voigt's averages, an upper bound. Neighbours are counted within 0.4 Å of the sum of their covalent radii but not across four-membered rings, and their means are over the atoms other than hydrogen. The mean bond length averages each kind of bond's median, and leaves out bonds to hydrogen. The formation energy is from the elements' crystals and molecules, whose runs had their own cutoff and k-meshes, with no correction. The electrons' responses are plain r²SCAN's. The spectrum is of independent electrons on a finer mesh, with the empty bands raised by HSE06's shift. The index is at 633 nm, from ε∞ in a finite field, with that spectrum's dispersion. A defect's absorption can pull a cell's index below √ε∞.", "check_against_measurements": {"summary": "Against measurements on deposited films, at their measured densities, this method's mean error, and its root-mean-square error in a change, were: Young's modulus 15% high and 31% (9 cases, and 4 with no value); index 31% high and 76% (10 cases, and 7 with no value); dielectric constant κ 4% low and 23% (13 cases, and 1 with no value). Over amorphous materials of all sorts, they were 1% high and 2% for 50 bond lengths, and 1% high and 13% for 53 coordination numbers. The index did no better than predicting no change. No formation energy or thermal conductivity was compared.", "properties": {"Young's modulus": {"bar": "missed, with an error in a change of 31%, against a bar of 22% and 143% for predicting no change", "least_change_taken_as_resolved": "37%"}, "dielectric constant κ": {"bar": "missed, with an error in a change of 23%, against a bar of 15% and 40% for predicting no change", "least_change_taken_as_resolved": "27%"}, "mean bond length": {"bar": "missed, with an error in a change of 2.7% among films, against a bar of 2% and 22% for predicting no change", "least_change_taken_as_resolved": "4%"}, "mean coordination number": {"bar": "missed, with an error in a change of 13% (15% among films), against a bar of 10% and 69% for predicting no change", "least_change_taken_as_resolved": "17%"}}, "failed": {"refractive index": "an error in a change of 76%, against a bar of 3.5% and 18% for predicting no change"}}, "atoms_in_the_cell": {"H": 18, "N": 30, "Si": 66}, "density_g_per_cm3": 2.06, "youngs_modulus_gpa": 96.713, "mean_coordination": 3.688, "mean_bond_length_angstrom": 2.051, "formation_energy_ev_per_atom": -0.304, "pressure_gpa": -1.715, "bulk_modulus_gpa": 58.728, "shear_modulus_gpa": 39.458, "failures": [], "structure_from_the_learned_potential": {"cubic_cell_side_angstrom": 12.271, "positions_angstrom": {"H": [[11.032, 5.082, 10.667], [4.52, 7.676, 1.909], [8.953, 11.739, 1.787], [6.496, 9.278, 2.223], [10.899, 1.791, 4.932], [0.983, 7.153, 10.739], [11.964, 4.113, 6.183], [9.525, 10.646, 7.531], [3.087, 9.716, 9.68], [9.687, 3.826, 8.145], [9.341, 6.407, 7.01], [5.232, 1.709, 8.078], [7.377, 10.97, 6.339], [0.46, 7.606, 8.481], [9.048, 0.104, 10.73], [1.489, 6.875, 2.456], [10.108, 8.816, 2.411], [2.659, 4.744, 7.96]], "N": [[4.737, 6.101, 4.898], [8.961, 3.391, 5.653], [6.424, 3.66, 1.028], [1.805, 5.635, 0.408], [3.805, 3.509, 12.264], [4.628, 11.24, 11.053], [4.418, 8.403, 11.456], [5.93, 6.533, 9.781], [10.265, 5.508, 3.798], [6.346, 5.994, 2.705], [5.144, 5.868, 0.108], [5.499, 9.251, 8.956], [6.981, 7.46, 7.308], [1.628, 3.212, 1.593], [8.236, 3.894, 3.031], [5.519, 3.591, 3.739], [6.905, 10.17, 6.742], [7.673, 5.742, 5.172], [9.935, 8.557, 3.38], [10.654, 10.922, 5.121], [3.696, 5.158, 2.395], [8.05, 10.58, 3.973], [4.262, 6.834, 7.688], [8.711, 1.22, 3.665], [9.119, 8.799, 5.943], [7.262, 4.676, 7.882], [3.298, 5.957, 10.235], [6.189, 3.744, 10.545], [6.677, 8.232, 4.646], [9.121, 0.642, 6.413]], "Si": [[8.827, 2.404, 2.347], [1.71, 5.876, 10.946], [5.362, 1.895, 3.723], [1.124, 11.359, 11.461], [1.922, 1.946, 2.786], [4.448, 9.669, 10.273], [1.114, 12.192, 6.133], [3.802, 5.421, 8.632], [4.806, 0.532, 5.466], [3.076, 8.829, 0.355], [4.681, 6.763, 11.004], [12.241, 4.198, 10.575], [8.121, 12.004, 3.001], [12.14, 11.465, 4.324], [1.213, 1.365, 11.047], [3.772, 9.496, 6.127], [0.928, 9.97, 2.809], [7.431, 8.667, 6.173], [0.333, 6.191, 1.294], [3.202, 10.509, 2.414], [4.906, 6.273, 1.767], [10.253, 11.63, 6.718], [1.498, 6.724, 5.596], [2.778, 4.393, 1.122], [3.302, 11.13, 12.227], [6.571, 9.649, 3.656], [5.667, 7.594, 8.438], [3.675, 0.55, 1.834], [0.782, 7.715, 3.562], [11.991, 0.348, 7.987], [7.129, 2.077, 0.741], [5.427, 10.39, 7.603], [6.658, 4.292, 2.59], [6.016, 4.809, 9.166], [9.433, 1.765, 5.152], [6.058, 0.49, 2.04], [0.306, 8.133, 7.094], [6.355, 6.569, 4.347], [1.374, 11.321, 9.073], [5.919, 0.497, 7.567], [7.734, 5.99, 6.889], [1.676, 10.097, 7.085], [6.856, 2.066, 10.672], [8.461, 3.432, 7.378], [11.93, 10.994, 1.038], [3.435, 1.806, 12.033], [4.746, 0.648, 10.441], [4.584, 10.733, 4.309], [8.165, 1.167, 7.78], [11.081, 2.608, 2.033], [5.392, 4.183, 12.054], [0.654, 4.547, 5.122], [10.775, 7.167, 4.024], [11.699, 4.661, 3.085], [2.869, 1.38, 6.484], [11.529, 2.042, 9.665], [4.138, 4.643, 4.035], [0.335, 2.926, 0.337], [3.788, 7.089, 6.03], [8.856, 4.667, 4.44], [2.465, 3.12, 4.871], [9.078, 1.363, 9.913], [12.214, 0.615, 2.482], [9.487, 9.755, 4.529], [10.394, 7.658, 6.264], [2.782, 1.01, 8.975]]}}, "structure_relaxed_by_dft": {"cubic_cell_side_angstrom": 12.271, "positions_angstrom": {"H": [[11.063, 5.259, 10.696], [4.563, 7.685, 1.97], [8.885, 11.741, 1.761], [6.449, 9.272, 2.215], [10.874, 1.768, 4.96], [1.093, 7.207, 10.75], [12.002, 4.105, 6.207], [9.534, 10.626, 7.548], [3.049, 9.598, 9.67], [9.729, 3.839, 8.096], [9.435, 6.473, 6.991], [5.241, 1.902, 7.948], [7.33, 11.003, 6.33], [0.414, 7.541, 8.544], [9.119, 0.097, 10.685], [1.539, 6.606, 2.699], [10.171, 8.844, 2.412], [2.737, 4.666, 7.951]], "N": [[4.753, 6.093, 4.912], [8.934, 3.368, 5.643], [6.444, 3.649, 1.03], [1.833, 5.665, 0.437], [3.816, 3.516, 0.002], [4.555, 11.237, 10.997], [4.466, 8.385, 11.459], [5.97, 6.518, 9.775], [10.272, 5.5, 3.801], [6.371, 5.974, 2.717], [5.171, 5.862, 0.121], [5.482, 9.253, 8.94], [6.992, 7.48, 7.3], [1.644, 3.222, 1.611], [8.256, 3.883, 3.025], [5.556, 3.567, 3.759], [6.871, 10.19, 6.73], [7.704, 5.754, 5.17], [9.969, 8.575, 3.376], [10.63, 10.927, 5.118], [3.744, 5.135, 2.412], [8.013, 10.581, 3.951], [4.293, 6.81, 7.69], [8.696, 1.215, 3.643], [9.09, 8.804, 5.911], [7.325, 4.698, 7.875], [3.344, 5.928, 10.242], [6.219, 3.74, 10.545], [6.661, 8.236, 4.638], [9.034, 0.608, 6.395]], "Si": [[8.874, 2.407, 2.329], [1.746, 5.887, 10.965], [5.462, 1.867, 3.791], [1.042, 11.462, 11.497], [1.966, 1.917, 2.764], [4.41, 9.639, 10.268], [1.091, 12.175, 6.126], [3.837, 5.395, 8.639], [4.793, 0.502, 5.459], [3.091, 8.792, 0.37], [4.726, 6.756, 11.012], [12.209, 4.289, 10.603], [8.065, 12.012, 2.977], [12.135, 11.457, 4.324], [1.132, 1.441, 11.076], [3.721, 9.505, 6.142], [0.926, 9.97, 2.793], [7.411, 8.699, 6.157], [0.38, 6.27, 1.372], [3.213, 10.315, 2.396], [4.93, 6.279, 1.778], [10.221, 11.636, 6.716], [1.483, 6.745, 5.601], [2.793, 4.404, 1.143], [3.213, 11.079, 12.176], [6.519, 9.659, 3.649], [5.677, 7.595, 8.448], [3.63, 0.456, 1.741], [0.758, 7.698, 3.503], [11.955, 0.413, 7.949], [7.131, 2.053, 0.748], [5.397, 10.403, 7.598], [6.677, 4.278, 2.59], [6.048, 4.806, 9.17], [9.4, 1.731, 5.143], [5.998, 0.503, 2.033], [0.294, 8.094, 7.163], [6.362, 6.571, 4.34], [1.313, 11.398, 9.115], [5.821, 0.556, 7.63], [7.694, 6.012, 6.864], [1.63, 10.105, 7.155], [6.848, 2.045, 10.663], [8.496, 3.411, 7.372], [11.858, 10.982, 1.051], [3.39, 1.833, 11.978], [4.692, 0.644, 10.38], [4.519, 10.722, 4.298], [8.111, 1.149, 7.786], [11.129, 2.617, 2.06], [5.405, 4.175, 12.063], [0.674, 4.546, 5.131], [10.766, 7.157, 4.021], [11.737, 4.671, 3.086], [2.85, 1.359, 6.45], [11.547, 2.131, 9.62], [4.161, 4.615, 4.053], [0.333, 2.992, 0.337], [3.791, 7.085, 6.042], [8.874, 4.65, 4.433], [2.47, 3.108, 4.858], [9.106, 1.362, 9.877], [12.228, 0.594, 2.483], [9.464, 9.779, 4.501], [10.373, 7.698, 6.253], [2.729, 1.09, 8.928]]}}, "run_times": ["melt and quenches on learned NEPs in LAMMPS, and an anneal on PET-MAD-S 1.6, 6 runs (110 to 114 atoms): 5,683 to 6,006 s each on 4 vCPUs (AMD EPYC).", "r²SCAN+rVV10 relaxation in VASP, 6 runs (110 to 114 atoms): 829 to 2,116 s each on 16 vCPUs (AMD EPYC, Intel Xeon).", "r²SCAN response to a field in VASP, 4 runs (110 to 114 atoms): 1,543 to 2,885 s each on 16 vCPUs (AMD EPYC, Intel Xeon).", "r²SCAN+rVV10 force constants in VASP, 4 runs (110 to 114 atoms): 817 to 1,521 s each on 16 vCPUs (AMD EPYC, Intel Xeon).", "r²SCAN+rVV10 elastic constants in VASP, 6 runs (110 to 114 atoms): 978 to 2,157 s each on 16 vCPUs (AMD EPYC, Intel Xeon).", "HSE06 levels in VASP, 4 runs (110 to 114 atoms): 136 to 164 s each on 16 vCPUs (AMD EPYC, Intel Xeon).", "r²SCAN optical spectrum in VASP, 4 runs (110 to 114 atoms): 460 to 869 s each on 16 vCPUs (AMD EPYC, Intel Xeon).", "r²SCAN response to a field in VASP (again, by damped steps, as the Born charges had missed their sum rule), 3 runs (110 to 114 atoms): 2,814 to 6,031 s each on 16 vCPUs (AMD EPYC, Intel Xeon)."]}